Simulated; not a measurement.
{"formula": "TlCeSiS4", "space_group": "P-1", "property": "magnetic ground state among collinear orders", "method": {"name": "r²SCAN+rVV10", "program": "dft", "known_error": "On compounds of Ce, Yb and the actinides in our tests, it told rightly whether a magnet has a net moment or is an antiferromagnet in 29 of 41, and gave moments to 30 of 43 that have no magnetic order. Its competing phases and elements may have used any of our builds. Put on one zero, their energies agreed within 0.13 meV per atom in nine of ten, but about one magnetic run in fifty ended in another state."}, "notes": ["The moments are spins alone, and a site's is that within a sphere whose radius is about 0.4 of its atom's shortest bond.", "The values with spin–orbit coupling rest on a further run, with no atom moved and the spins started along c. All the others leave it out. A small change in Ce's spin doesn't show that the coupling matters little.", "r²SCAN leaves the 4f electron of trivalent Ce at the Fermi level, which can make an insulator a metal. A partly filled 4f shell has several states in r²SCAN, and a calculation can end in one that is up to 0.1 eV per atom above the lowest.", "The moment on Ce is the spin alone, without the orbital moment, which opposes the spin and is usually larger."], "caution": "Some of these results are doubtful; see the notes after them.", "structure": {"cell": {"a": 6.53, "b": 6.55, "c": 8.622, "alpha": 89.54, "beta": 72.02, "gamma": 87.76}, "sites": [["Tl", "2i", 0.2323, 0.2487, 0.0673], ["Ce", "2i", 0.2636, 0.2672, 0.5532], ["Si", "2i", 0.29, 0.7485, 0.3115], ["S", "2i", 0.0954, 0.7584, 0.1579], ["S", "2i", 0.105, 0.7365, 0.5636], ["S", "2i", 0.491, 0.5078, 0.7344], ["S", "2i", 0.4953, 0.999, 0.2787]], "relaxed_in": "r²SCAN+rVV10", "starting_structure": "a calculated one from the Alexandria database"}, "values": {"magnetic_order": "antiferromagnetic", "kind_of_order_is_decided_in_this_method": true, "net_moment_μB_per_formula_unit": 0.0, "site_moments_μB": {"Ce": [0.99, -0.99]}, "with_spin_orbit": {"sizes_of_spin_moments_μB": {"Ce": 0.98}}, "without_it_on_the_same_k_points": {"sizes_of_spin_moments_μB": {"Ce": 0.99}}, "list_of_orders": [{"order": "the ground state's order (spins opposed in half of the Ce–Ce pairs at 4.40 Å, half at 5.01 Å, all of the bridged Ce–Ce pairs at 6.52 Å, all of the other Ce–Ce pairs at 6.53 Å and half of the Ce–Ce pairs at 8.09 Å)", "energy_meV_per_magnetic_atom": -1.4}, {"order": "spins opposed in half of the Ce–Ce pairs at 4.40 Å, half at 5.01 Å, all of the bridged Ce–Ce pairs at 6.52 Å, none of the other Ce–Ce pairs at 6.53 Å and half of the Ce–Ce pairs at 8.09 Å", "energy_meV_per_magnetic_atom": -1.2}, {"order": "spins opposed in none of the Ce–Ce pairs at 4.40 Å, all at 5.01 Å, none of the bridged Ce–Ce pairs at 6.52 Å, all of the other Ce–Ce pairs at 6.53 Å and none of the Ce–Ce pairs at 8.09 Å", "energy_meV_per_magnetic_atom": -0.1}, {"order": "parallel spins", "energy_meV_per_magnetic_atom": 0}]}, "ground_state": {"method": "r²SCAN+rVV10", "program": "dft", "energy_above_hull_meV_per_atom": 0}, "notes_on_the_results": {"notes": ["By their coarse meshes of k-points, the list's energies can be several meV off.", "The crystal's relaxation began in space group P2_1/m with 14 atoms in the primitive cell, and didn't keep that symmetry.", "Spins are opposed in all of the Ce–Ce pairs at 4.31 Å and in none at 4.48 Å. The spins form alternating (110) layers, 4.6 Å apart. The pairs that S bridges at over 140° are Ce–S–Ce at 6.55 Å (146°), all opposed.", "This is the lowest state found from 11 collinear starts. The list's distances and energies, per Ce, are from rougher runs with fewer k-points, on the structure relaxed from parallel spins. With the two compared states relaxed and with the full k-points, this state lies 4.9 meV per Ce below parallel spins. The list leaves out further states, from −0.1 up.", "Beside the open 4f shell of trivalent Ce, the gap in r²SCAN+rVV10 usually opens at the 4f levels, and one of this size was typically a third of HSE06's in our tests."]}}